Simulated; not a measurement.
{"formula": "Y3Ni4Cu2", "space_group": "C2/m", "property": "Bader charges", "method": {"name": "r²SCAN, with Bader's analysis of the density", "program": "our DFT code", "known_error": "In our tests on over 100 crystals, our DFT code's and VASP's mean charges of an element differed by 0.01 e in the median, and by about 0.3 e at most, in perchlorates, where our DFT code's match a calculation with all the electrons."}, "notes": ["Sites are numbered by element in the order of the structure's list, and are given only where an element's atoms differ by 0.05 e or more.", "A Bader charge is not an oxidation state: in a salt it's usually smaller, and in an alloy it also counts how the atoms share the space.", "Our own script averages the atoms' charges, and gives any maximum of the density on a bond between two like atoms of a non-metal or metalloid to those atoms.", "Electrons between the atoms, as in an electride, count as an atom's unless the density has a maximum there."], "values": {"mean_charges_e": {"Y": 1.58, "Ni": -0.89, "Cu": -0.59}, "charges_of_unlike_sites_e": {"Y1": 1.62, "Y2": 1.55, "Ni1": -1.02, "Ni2": -0.75}, "mean_basin_volumes_Å3": {"Y": 16.0, "Ni": 17.6, "Cu": 16.9}}, "structure": {"cell": {"a": 9.49, "b": 4.085, "c": 8.002, "beta": 100.94}, "sites": [["Y", "2a", 0, 0, 0], ["Y", "4i", 0.3797, 0, 0.6258], ["Ni", "4i", 0.0879, 0, 0.6338], ["Ni", "4i", 0.2676, 0, 0.9199], ["Cu", "4i", 0.3095, 0, 0.229]], "relaxed_in": "r²SCAN", "starting_structure": "a calculated one from the Alexandria database"}, "ground_state": {"method": "r²SCAN", "program": "our DFT code", "energy_above_hull_meV_per_atom": 15, "magnetic_order": "none"}, "run_times": {"this_property": ["Our DFT code, r²SCAN single point with Bader charges (9 atoms, 576 k-points): 30 s on 16 vCPUs (Intel Xeon)."]}}